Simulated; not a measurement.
{"formula": "Cu2ZnSnSe4", "space_group": "I-42m", "property": "the band gap in LAK, TASK, mTASK or HLE17, semilocal stand-ins for a hybrid", "method": {"name": "a meta-GGA made for gaps, starting from the crystal as relaxed in r²SCAN", "program": "VASP 6.6.1", "settings": {"functional": "HLE17"}, "run_in": "HLE17", "in_general": "Each meta-GGA is self-consistent on the ground state's structure and magnetic order, without spin–orbit coupling. In our tests against measured gaps, mean errors for s–p semiconductors and wide-gap insulators were: TASK +0.1 and −0.5 eV, mTASK +0.4 and +0.5, LAK −0.2 and −2.4, HLE17 −0.3 and −1.7, and r²SCAN −0.6 and −2.5. All were low for oxides with empty d shells, and TASK averaged −0.7 in oxides and fluorides. VASP gives the levels, and our own scripts find the band edges. Any check in GPAW calls Libxc through a wrapper of our own for LAK and HLE17, and makes some of its PAW files afresh.", "caveats": ["HLE17's authors scaled its exchange and correlation empirically, partly to match semiconductors' measured band gaps, and this crystal may have been among those used."]}, "values": {"band_gap_in_HLE17_in_eV": 0.08, "excess_of_the_least_direct_gap_over_the_band_gap_in_HLE17_in_eV": 0}, "structure": {"cell": {"a": 5.689, "c": 11.422}, "sites": [["Cu", "4d", 0, 0.5, 0.25], ["Zn", "2a", 0, 0, 0], ["Sn", "2b", 0, 0, 0.5], ["Se", "8i", 0.2411, 0.2411, 0.1342]], "relaxed_in": "r²SCAN", "starting_structure": "a calculated one from the Materials Project"}, "notes_on_the_results": {"notes": ["Band gap in HLE17, by VASP, on the structure that r²SCAN gave: 0.08 eV, direct, at Γ.", "Band gap in r²SCAN itself, by our DFT code in the ground state: none, or under 0.05 eV, as the valence and conduction bands touch or nearly do. Both edges are at Γ. The bands cross or nearly do, for instance at Γ."], "on_the_method": {"caveats": ["This is the stannite ordering. Neutron studies find the kesterite ordering, with Cu and Zn partly mixed."]}}, "run_times": {"this_calculation": ["VASP, HLE17 ground state and band-edge search (8 atoms, 147 k-points): 3.1 min on 16 vCPUs (Intel Xeon)."]}}